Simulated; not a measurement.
{"formula": "HfTiO4", "space_group": "P1", "property": "phonon spectrum", "method": {"name": "harmonic phonons by finite displacements in r²SCAN", "program": "The DFT code for the forces and phonopy 4.13 for the interpolation, with our own scripts for the force constants and sums", "known_error": "In our tests of r²SCAN on insulators without moments, the highest optical frequency at Γ, without any longitudinal shift, was typically 1.3% from the measured one (91 crystals) and the entropy at 298 K 1.2% (62), with nine in ten within about 6 and 4%, but one soft polar mode was 30% too low."}, "notes": ["The force constants are from frozen waves at 8 distinct wavevectors, on a superlattice that is at least 9 Å across.", "The LO–TO splitting is from Born charges and ε∞ found by perturbation theory with r²SCAN.", "The optical frequencies at Γ are without the shift of the longitudinal modes.", "On a superlattice under 10 Å across the displacements may be off by 5% or more, since it has few of the long waves on which they rest.", "The sums over the modes are given whether or not the crystal survives to each temperature, and leave out anharmonicity and thermal expansion.", "An instability between the calculated wavevectors could be missed, as could a weak one to a uniform strain.", "The Debye temperature is that of a Debye spectrum with the same mean frequency, and can lie far from the usual one, which rests on the sound waves.", "The dispersion's lines are in the reciprocal axes of the conventional cell, and run from Γ up to the wave that doubles the primitive cell. A point with * is interpolated, which is least sure for the lowest branches, and can make a real mode imaginary. At ζ = 0 the longitudinal modes have their shift for that direction. On a superlattice under 10 Å across, a low mode with * can be off by half or more, as one was in our test of HfVGe.", "Wavevectors q are in the reciprocal axes of the conventional cell.", "The values leave out spin–orbit coupling.", "The remaining notes are on the crystal's structure and ground state.", "In a wide-gap oxide of Ti, V, Nb, Ta, Mo or W, the gap in r²SCAN is typically 0 to 15% below the measured edge of absorption, by our tests."], "values": {"has_imaginary_modes": false, "highest_frequency_cm-1": 819, "optical_frequencies_at_gamma_cm-1": [74, 77, 100, 104, 113, 121, 125, 135, 154, 155, 170, 181, 197, 200, 212, 218, 223, 233, 237, 243, 253, 266, 272, 278, 293, 301, 308, 319, 323, 332, 334, 342, 348, 357, 358, 374, 387, 395, 402, 416, 424, 426, 430, 438, 453, 458, 460, 470, 473, 485, 503, 506, 508, 526, 533, 535, 549, 575, 580, 599, 612, 640, 654, 709, 738, 754, 761, 778, 806], "highest_longitudinal_frequency_at_gamma_cm-1": 810, "frequencies_at_zone_boundary_cm-1": {"q = (0, 0, 1/2)": [46, 50, 57, 63, 85, 92, 110, 122, 126, 132, 137, 146, 156, 169, 175, 181, 201, 210, 216, 225, 230, 235, 256, 269, 270, 280, 284, 298, 310, 317, 322, 327, 337, 342, 348, 355, 358, 373, 374, 380, 405, 411, 420, 425, 430, 441, 450, 460, 465, 471, 474, 481, 485, 489, 505, 519, 526, 541, 551, 557, 578, 590, 610, 636, 698, 704, 720, 733, 762, 788, 797, 801], "q = (0, 1/2, 0)": [54, 69, 88, 92, 105, 107, 113, 119, 137, 149, 162, 173, 175, 188, 193, 199, 214, 220, 231, 234, 241, 251, 255, 260, 261, 280, 287, 295, 305, 308, 316, 325, 335, 342, 343, 356, 362, 372, 388, 394, 397, 406, 411, 425, 432, 445, 450, 455, 464, 466, 470, 480, 492, 496, 501, 510, 532, 546, 559, 567, 574, 582, 614, 635, 658, 670, 747, 751, 758, 764, 784, 788], "q = (1/2, 1/2, 0)": [62, 76, 90, 95, 100, 104, 109, 119, 132, 133, 153, 174, 185, 194, 197, 211, 222, 226, 237, 244, 244, 250, 260, 266, 268, 272, 284, 285, 292, 294, 300, 306, 314, 338, 352, 362, 366, 374, 376, 385, 405, 410, 417, 430, 435, 445, 450, 452, 460, 465, 470, 475, 477, 492, 495, 510, 517, 532, 542, 546, 567, 575, 594, 600, 678, 683, 735, 743, 750, 757, 798, 799], "q = (1/2, 0, 0)": [63, 76, 84, 95, 96, 107, 110, 118, 140, 152, 158, 163, 170, 186, 196, 210, 213, 217, 224, 227, 245, 249, 260, 267, 275, 279, 282, 285, 289, 291, 305, 308, 315, 330, 337, 344, 355, 363, 377, 378, 392, 398, 413, 418, 424, 430, 457, 463, 476, 481, 487, 496, 497, 507, 512, 513, 518, 523, 530, 548, 553, 562, 572, 577, 711, 717, 750, 753, 756, 761, 800, 819], "q = (0, 1/2, 1/2)": [67, 71, 77, 83, 105, 109, 120, 121, 138, 143, 165, 167, 177, 194, 199, 202, 214, 220, 231, 240, 243, 248, 264, 265, 272, 277, 285, 289, 303, 306, 313, 322, 329, 344, 353, 358, 362, 367, 369, 372, 406, 413, 416, 420, 426, 441, 450, 456, 463, 474, 475, 492, 496, 499, 501, 508, 525, 542, 566, 568, 573, 576, 589, 610, 701, 709, 721, 725, 768, 779, 780, 784], "q = (1/2, 1/2, 1/2)": [68, 75, 86, 93, 99, 101, 111, 120, 125, 141, 146, 175, 179, 188, 206, 219, 222, 226, 235, 240, 245, 248, 254, 261, 275, 282, 285, 289, 294, 302, 307, 317, 325, 332, 340, 355, 357, 368, 373, 384, 407, 410, 415, 423, 437, 438, 446, 447, 462, 469, 473, 482, 489, 494, 500, 501, 527, 531, 543, 555, 561, 574, 586, 593, 690, 694, 709, 723, 772, 779, 787, 793], "q = (1/2, 0, 1/2)": [76, 84, 89, 98, 100, 105, 115, 122, 133, 149, 156, 159, 166, 173, 202, 203, 209, 220, 228, 234, 245, 257, 257, 266, 274, 277, 282, 288, 295, 299, 304, 307, 323, 333, 335, 347, 350, 352, 367, 379, 386, 399, 402, 407, 430, 450, 459, 463, 478, 482, 485, 491, 496, 507, 511, 518, 520, 524, 530, 545, 557, 562, 567, 576, 713, 721, 735, 741, 773, 788, 794, 802]}, "dispersion_cm-1": {"(ζ, 0, 0)": {"ζ = 0": [0, 0, 0, 74, 77, 100, 104, 116, 122, 126, 135, 154, 164, 172, 185, 200, 210, 213, 220, 223, 237, 242, 250, 256, 272, 278, 283, 293, 301, 308, 320, 324, 332, 334, 342, 348, 357, 358, 375, 393, 401, 409, 416, 426, 427, 437, 451, 456, 459, 469, 472, 484, 502, 505, 508, 526, 532, 534, 548, 574, 580, 598, 612, 640, 654, 709, 738, 754, 761, 778, 806, 810], "ζ = 1/4*": [54, 62, 68, 86, 97, 103, 110, 116, 123, 129, 143, 148, 177, 179, 185, 203, 209, 213, 223, 231, 241, 246, 256, 261, 268, 274, 282, 292, 297, 300, 310, 316, 323, 330, 347, 354, 357, 367, 372, 381, 397, 405, 408, 419, 427, 434, 446, 454, 472, 481, 483, 495, 497, 505, 511, 516, 528, 532, 546, 551, 570, 575, 589, 600, 696, 714, 742, 753, 762, 770, 802, 817], "ζ = 1/2": [63, 76, 84, 95, 96, 107, 110, 118, 140, 152, 158, 163, 170, 186, 196, 210, 213, 217, 224, 227, 245, 249, 260, 267, 275, 279, 282, 285, 289, 291, 305, 308, 315, 330, 337, 344, 355, 363, 377, 378, 392, 398, 413, 418, 424, 430, 457, 463, 476, 481, 487, 496, 497, 507, 512, 513, 518, 523, 530, 548, 553, 562, 572, 577, 711, 717, 750, 753, 756, 761, 800, 819]}, "(0, ζ, 0)": {"ζ = 0": [0, 0, 0, 74, 77, 100, 104, 113, 122, 125, 135, 155, 155, 171, 182, 198, 201, 212, 220, 224, 233, 237, 244, 255, 266, 277, 279, 297, 306, 313, 322, 329, 332, 340, 348, 352, 357, 373, 376, 387, 395, 405, 421, 426, 429, 437, 447, 458, 459, 469, 471, 485, 503, 506, 507, 526, 533, 535, 548, 575, 580, 599, 612, 639, 653, 672, 738, 754, 760, 764, 778, 806], "ζ = 1/4*": [37, 47, 76, 85, 91, 107, 111, 115, 124, 136, 149, 159, 164, 179, 190, 196, 205, 218, 225, 231, 239, 244, 253, 257, 267, 277, 282, 298, 306, 309, 324, 328, 332, 336, 346, 351, 357, 374, 380, 391, 400, 404, 418, 429, 432, 436, 447, 457, 460, 466, 471, 483, 491, 504, 511, 524, 526, 535, 553, 572, 579, 593, 612, 639, 655, 671, 740, 753, 761, 768, 772, 800], "ζ = 1/2": [54, 69, 88, 92, 105, 107, 113, 119, 137, 149, 162, 173, 175, 188, 193, 199, 214, 220, 231, 234, 241, 251, 255, 260, 261, 280, 287, 295, 305, 308, 316, 325, 335, 342, 343, 356, 362, 372, 388, 394, 397, 406, 411, 425, 432, 445, 450, 455, 464, 466, 470, 480, 492, 496, 501, 510, 532, 546, 559, 567, 574, 582, 614, 635, 658, 670, 747, 751, 758, 764, 784, 788]}, "(0, 0, ζ)": {"ζ = 0": [0, 0, 0, 74, 78, 101, 105, 113, 122, 126, 135, 154, 159, 173, 182, 198, 202, 213, 218, 227, 237, 238, 250, 258, 272, 278, 289, 300, 308, 316, 323, 327, 334, 341, 343, 349, 357, 371, 376, 394, 397, 413, 421, 424, 426, 437, 453, 457, 459, 465, 472, 484, 492, 503, 508, 509, 526, 534, 548, 575, 580, 599, 612, 640, 654, 709, 736, 753, 758, 766, 800, 806], "ζ = 1/4*": [25, 32, 54, 68, 76, 96, 107, 115, 123, 130, 137, 151, 159, 171, 179, 187, 207, 209, 217, 226, 233, 236, 253, 262, 270, 279, 290, 297, 310, 317, 325, 327, 332, 341, 347, 352, 357, 372, 375, 388, 402, 413, 421, 425, 428, 436, 456, 458, 463, 467, 474, 481, 487, 493, 504, 524, 526, 534, 546, 570, 578, 593, 609, 639, 671, 712, 730, 738, 762, 778, 800, 803], "ζ = 1/2": [46, 50, 57, 63, 85, 92, 110, 122, 126, 132, 137, 146, 156, 169, 175, 181, 201, 210, 216, 225, 230, 235, 256, 269, 270, 280, 284, 298, 310, 317, 322, 327, 337, 342, 348, 355, 358, 373, 374, 380, 405, 411, 420, 425, 430, 441, 450, 460, 465, 471, 474, 481, 485, 489, 505, 519, 526, 541, 551, 557, 578, 590, 610, 636, 698, 704, 720, 733, 762, 788, 797, 801]}}, "density_of_states": {"bin_width_cm-1": 50, "percent_of_modes": [1, 6, 8, 6, 9, 10, 9, 8, 8, 9, 8, 6, 1, 2, 4, 5, 1]}, "mean_frequency_cm-1": 375, "mean_frequency_by_element_cm-1": {"Hf": 152, "Ti": 311, "O": 446}, "debye_temperature_of_the_mean_frequency_K": 719, "widest_gap_cm-1": 12, "branch_groups": [{"branches": 64, "range_cm-1": [0, 641], "kinetic_energy_percent": {"O": 63, "Hf": 19, "Ti": 18}}, {"branches": 8, "range_cm-1": [653, 819], "kinetic_energy_percent": {"O": 93}}], "zero_point_energy_meV_per_atom": 69.7, "vibrational_free_energy_meV_per_atom": {"50 K": 70, "100 K": 68, "200 K": 60, "298 K": 45, "600 K": -37, "1000 K": -200}, "vibrational_entropy_J_per_K_mol_atoms": {"50 K": 1.1, "100 K": 4.1, "200 K": 11.4, "298 K": 18.1, "600 K": 32.9, "1000 K": 45.0}, "isochoric_heat_capacity_J_per_K_mol_atoms": {"50 K": 2.4, "100 K": 6.9, "200 K": 14.5, "298 K": 18.7, "600 K": 23.0, "1000 K": 24.2}, "isochoric_specific_heat_at_298_K_J_per_g_K": 0.386, "mean_on_site_force_constant_N_per_m": {"Hf": 358, "Ti": 335, "O": 217}, "rms_displacement_along_one_axis_at_298_K_Å": {"Hf": 0.066, "Ti": 0.067, "O": 0.077}, "rms_displacement_along_one_axis_at_0_K_Å": {"Hf": 0.029, "Ti": 0.039, "O": 0.054}, "rms_displacement_by_axis_at_298_K_Å": {"Hf": {"a": 0.065, "b": 0.066, "c": 0.065}, "Ti": {"a": 0.068, "b": 0.067, "c": 0.065}, "O": {"a": 0.078, "b": 0.077, "c": 0.075}}}, "structure": {"cell": {"a": 4.753, "b": 5.609, "c": 10.083, "alpha": 90.34, "beta": 91.18, "gamma": 90.11}, "sites": [["Hf", "1a", 0, 0, 0], ["Hf", "1a", 0.004, 0.0089, 0.4955], ["Hf", "1a", 0.0099, 0.3785, 0.7545], ["Hf", "1a", 0.5113, 0.5134, 0.4921], ["Ti", "1a", 0.0044, 0.3795, 0.2435], ["Ti", "1a", 0.5012, 0.8626, 0.7501], ["Ti", "1a", 0.5002, 0.8772, 0.2459], ["Ti", "1a", 0.5044, 0.515, 1.0023], ["O", "1a", 0.2124, 0.3056, 0.4047], ["O", "1a", 0.2282, 0.075, 0.1707], ["O", "1a", 0.2414, 0.2994, 0.9241], ["O", "1a", 0.2514, 0.0775, 0.6676], ["O", "1a", 0.2629, 0.5744, 0.1598], ["O", "1a", 0.2825, 0.5877, 0.659], ["O", "1a", 0.2755, 0.7895, 0.9046], ["O", "1a", 0.297, 0.8061, 0.4044], ["O", "1a", 0.7012, 0.8023, 0.0878], ["O", "1a", 0.7207, 0.5807, 0.8464], ["O", "1a", 0.7338, 0.7962, 0.5942], ["O", "1a", 0.7528, 0.5846, 0.327], ["O", "1a", 0.7567, 0.082, 0.3271], ["O", "1a", 0.77, 0.0725, 0.8292], ["O", "1a", 0.7727, 0.3116, 0.0832], ["O", "1a", 0.7896, 0.2965, 0.5833]], "relaxed_in": "r²SCAN", "starting_structure": "a calculated one from the Materials Project"}, "ground_state": {"method": "r²SCAN", "program": "dft", "energy_above_hull_meV_per_atom": 29, "magnetic_order": "none"}, "notes_on_the_results": {"notes": ["The zone's boundary is listed only where a wave doubles the cell. The softest mode there has 78% of its kinetic energy on Hf and 15% on O, and moves the atoms mostly along b."]}, "run_times": {"this_property": ["r²SCAN single point, 649 runs: from 9 s (24 atoms, 64 k-points) to 78 s (48 atoms, 32 k-points) on 16 vCPUs, summing to 5.5 h.", "r²SCAN DFPT permittivity and Born charges with their ground state (24 atoms, 32 k-points, further k-points of its own for the field's response): 57 s on 16 vCPUs (Intel Xeon).", "phonopy, phonon spectrum and thermal properties from given force constants (24 atoms): 35 s on 4 vCPUs (Intel Xeon).", "phonopy, phonon density of states from given force constants (24 atoms): 15 s on 4 vCPUs (Intel Xeon).", "phonopy, phonon dispersion from given force constants (24 atoms): 2 s on 4 vCPUs (Intel Xeon).", "Together these used 88 vCPU-hours."]}}